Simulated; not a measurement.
{"formula": "WFe4Pt5", "space_group": "P4/mmm", "property": "magnetic moments under pressure", "method": {"name": "r²SCAN, from cells of slightly less and more volume with the shape and atoms relaxed, at 0 K", "program": "dft", "known_error": "In our tests of r²SCAN on three strongly magnetic metals, the net moment's fall with pressure was within 12% of the measured one in two of them, but three times too small in YFe₂, and in 29 crystals whose d ln m/d ln V was 1 or more, another meta-GGA found no magnetic order in half, and typically differed by a factor of two in the rest."}, "notes": ["The values leave out spin–orbit coupling.", "The remaining notes are on the crystal's structure and ground state.", "r²SCAN puts the magnetic metals Cr, Fe and Co too low in energy beside many of their compounds, so one that has been made can seem unstable, most of all where that element is among its competing phases.", "r²SCAN can give a metal moments that are too large, or that the real one lacks, and can choose the wrong order."], "caution": "The crystal's structure or ground state is in some doubt; see the notes after the results.", "structure": {"cell": {"a": 2.735, "c": 18.991}, "sites": [["W", "1a", 0, 0, 0], ["Fe", "2g", 0, 0, 0.2063], ["Fe", "2g", 0, 0, 0.402], ["Pt", "1d", 0.5, 0.5, 0.5], ["Pt", "2h", 0.5, 0.5, 0.1045], ["Pt", "2h", 0.5, 0.5, 0.304]], "relaxed_in": "r²SCAN", "starting_structure": "a calculated one from the Alexandria database"}, "values": {"log_moment_slope_with_log_volume": 0.39, "hydrostatic_bulk_modulus_GPa": 230}, "ground_state": {"method": "r²SCAN", "program": "dft", "energy_above_hull_meV_per_atom": 11, "magnetic_order": "antiferromagnetic", "kind_of_order_is_decided_in_this_method": false}, "notes_on_the_results": {"notes": ["With 2% less and more volume (steps of 0.02 in ln V), and the shape and atoms relaxed, in the same magnetic order, the pressure changes by +4.83 and −4.37 GPa, which is a bulk modulus of 230 GPa. Each 1% of volume changes a by 0.32% and c by 0.36%.", "The integral of the spin density's size, which is 1.56 μB per atom, changes by −0.81% when squeezed and by +0.76% when stretched, so d ln m/d ln V is 0.39.", "The remaining notes are on the crystal's structure and ground state.", "The magnetic order is undecided, since the lowest states are too close to rank with confidence."]}, "run_times": {"this_property": ["r²SCAN relaxation in a fixed cell, 5 runs (20 atoms, 324 k-points, spin-polarised): from 48 s to 74 s (both of those: 3 steps) on 16 vCPUs (AMD EPYC), summing to 4.9 min."]}}